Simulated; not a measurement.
{"formula": "Nb9VO25", "space_group": "I-4", "property": "spin–orbit splittings at the band edges", "method": {"name": "r²SCAN with spin–orbit coupling", "program": "dft", "known_error": "In our tests on 11 semiconductors with no atom heavier than tellurium, r²SCAN's split-off energies were typically 5% under the measured ones (in Carrier and Wei, arXiv:cond-mat/0403409), while its gaps are usually too narrow, and its spin splittings have had only one test against measurement (Sakano et al., arXiv:1205.3005)."}, "notes": ["The bands, and so the gap, were made self-consistent with spin–orbit coupling, with no atom moved.", "Coordinates of k are in the reciprocal axes of the conventional cell.", "The remaining notes are on the crystal's structure and ground state.", "In our tests on thirteen oxides of pentavalent V, the gap in r²SCAN was from 13% narrower than the measured one to 30% wider, and more often wider."], "structure": {"cell": {"a": 15.79, "c": 3.818}, "sites": [["Nb", "2a", 0, 0, 0], ["Nb", "8g", 0.106, 0.2183, 0.0002], ["Nb", "8g", 0.1161, 0.6752, 0.992], ["V", "2c", 0, 0.5, 0.25], ["O", "2b", 0, 0, 0.5], ["O", "8g", 0.012, 0.7204, 0.9924], ["O", "8g", 0.0515, 0.116, 0.0013], ["O", "8g", 0.055, 0.4271, 0.4894], ["O", "8g", 0.112, 0.2513, 0.4979], ["O", "8g", 0.1473, 0.6584, 0.5012], ["O", "8g", 0.1764, 0.783, 0.0076]], "relaxed_in": "r²SCAN", "starting_structure": "a calculated one from the Materials Project"}, "values": {"r²SCAN_gap_without_the_coupling_eV": 2.54, "r²SCAN_gap_with_the_coupling_eV": 2.54, "valence_top_at": "zone-boundary point k = (0.5, 0.5, 0.5)", "conduction_bottom_at": "Γ", "valence_spin_splitting_meV": 2, "conduction_spin_splitting_meV": 0, "conduction_spin_splitting_coefficient_α_eV_Å": "under 0.05"}, "ground_state": {"method": "r²SCAN", "program": "dft", "energy_above_hull_meV_per_atom": 0, "magnetic_order": "none"}, "notes_on_the_results": {"notes": ["Without the coupling, neither edge is a threefold level that lies clear of the other bands, so no split-off energy is given.", "Spins at the valence edge: the band's two branches lie 2.5 meV apart. The edge is a valley away from the k-points at which time reversal makes them meet, so it has no linear coefficient. Of such points the band comes nearest to the edge at the zone-boundary point k = (0.5, 0, 0.5), 38 meV lower, near which its branches part by 2αk, with α of 0.05 eV Å roughly along [0 3 1] and next to nothing across it.", "Spins at the conduction edge: the band's two branches lie within 1 meV of each other. Near Γ they have no splitting that is linear in k, or one with a coefficient under 0.05 eV Å."]}, "run_times": {"this_property": ["r²SCAN+SOC single point with band energies (35 atoms, 24 k-points, with a search for the band edges over many further k-points): 1.7 min on 16 vCPUs (AMD EPYC)."]}}